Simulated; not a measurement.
{"formula": "Sc6Sb2TeSe3", "space_group": "C2/m", "property": "relaxed structure and formation energy", "method": {"name": "r²SCAN", "program": "dft", "known_error": "On compounds other than oxides and halides in our tests, it missed measured formation enthalpies by 0.06 eV per atom and volumes by 1.6% on average. Its competing phases and elements may have used any of our builds. Put on one zero, their energies agreed within 0.13 meV per atom in nine of ten, but about one magnetic run in fifty ended in another state."}, "notes": ["A learned potential took the relaxation's first steps, and DFT finished it. No distortion of lower symmetry was looked for, except any that an order of spins or orbitals brings, so the crystal may be unstable against one.", "The values with spin–orbit coupling rest on a further run, with no atom moved. All the others leave it out.", "The hull is built from a list of measured and predicted phases of these elements, in the same method. Most of those were relaxed by a learned potential and then loosely by DFT, which in a few left the potential's cell as it was.", "In our tests the cohesive energies of 22 transition metals missed by 0.4 eV per atom on average, and a compound carries its elements' errors in proportion.", "The states at the Fermi level are averaged over about 0.1 eV.", "A label such as Sc1 counts that element's sites, in the structure's order.", "Our list of phases has no other structure of this formula, so none was compared."], "values": {"formation_energy_eV_per_atom": -1.488, "energy_above_hull_meV_per_atom": 45, "cohesive_energy_eV_per_atom": 4.75, "band_gap_eV": 0.0, "states_at_fermi_level_per_eV_per_atom": 0.49, "unenhanced_sommerfeld_coefficient_mJ_per_K2_per_mol_of_atoms": 1.14, "density_g_per_cm3": 5.32, "volume_Å3_per_atom": 22.82, "magnetic_order": "none", "formation_energy_with_spin_orbit_eV_per_atom": -1.486, "band_gap_with_spin_orbit_eV": 0.0, "states_at_fermi_level_with_spin_orbit_per_eV_per_atom": 0.49, "dimensions_of_bonding": 3, "is_polar": false, "nearest_neighbours_Å": {"Sc–Se": 2.7, "Sc–Sb": 2.89, "Sc–Te": 2.98}, "neighbours": {"Sc1": "3 Se (1 at 2.77 and 2 at 2.79 Å) and 3 Sb at 2.90 Å", "Sc2": "3 Se (1 at 2.73 and 2 at 2.78 Å), 2 Sb at 2.89 Å and 1 Te at 2.98 Å [ScSe₃Te, with angles of 88, 92, 94 and 177°]", "Sc3": "3 Se (2 at 2.70 and 1 at 2.76 Å), 1 Sb at 2.89 Å, 2 Te at 2.98 Å and 1 Sc at 3.63 Å", "Sb": "6 Sc (3 at 2.89 and 3 at 2.90 Å) [octahedron, angles 86 to 96°]", "Te": "6 Sc at 2.98 Å [TeSc₆ octahedron, angles 84 to 96°]", "Se1": "6 Sc (4 at 2.70 and 2 at 2.77 Å) [SeSc₆ octahedron, angles 84 to 96°]", "Se2": "6 Sc at 2.73 to 2.79 Å [SeSc₆ octahedron, angles 86 to 96°]"}, "shortest_distances_of_other_pairs_Å": {"Sb–Sb": 4.0}, "lowest_mixture_of_other_formulas": [{"formula": "ScSe", "space_group": "P6_3/mmc", "share_of_atoms": 0.333, "formation_energy_eV_per_atom": -1.836, "structure_is_by_analogy": true}, {"formula": "Sc2SbSe", "space_group": "Pnma", "share_of_atoms": 0.333, "formation_energy_eV_per_atom": -1.494, "structure_is_by_analogy": true}, {"formula": "Sc2SbTe", "space_group": "P6_3/mmc", "share_of_atoms": 0.333, "formation_energy_eV_per_atom": -1.27, "structure_is_by_analogy": true}], "energy_above_that_mixture_meV_per_atom": 45}, "structure": {"cell": {"a": 17.513, "b": 3.999, "c": 8.049, "beta": 103.7}, "sites": [["Sc", "4i", 0.163, 0, 0.5913], ["Sc", "4i", 0.1748, 0, 0.0781], ["Sc", "4i", 0.4971, 0, 0.2731], ["Sb", "4i", 0.3334, 0, 0.6677], ["Te", "2a", 0, 0, 0], ["Se", "2c", 0, 0, 0.5], ["Se", "4i", 0.3354, 0, 0.1663]], "relaxed_in": "r²SCAN", "before_relaxation": {"source": "a calculated one from the Alexandria database", "space_group": "C2/m", "cell": {"a": 17.584, "b": 3.996, "c": 8.077, "beta": 104.05}, "sites": [["Sc", "4i", 0.1623, 0, 0.5932], ["Sc", "4i", 0.1751, 0, 0.0778], ["Sc", "4i", 0.497, 0, 0.273], ["Sb", "4i", 0.3332, 0, 0.6667], ["Te", "2a", 0, 0, 0], ["Se", "2c", 0, 0, 0.5], ["Se", "4i", 0.3355, 0, 0.1656]]}}, "notes_on_the_results": {"notes": ["Through its 3 Se, Sc1 shares edges with 3 Sc, and corners with 9 Sc (Sc–Se–Sc 91 to 180°). Through its 1 Te and 3 Se, Sc2 shares edges with 5 Sc, and corners with 10 Sc (Sc–Se/Te–Sc 91 to 180°). Through its 2 Te and 3 Se, Sc3 shares edges with 8 Sc, and corners with 9 Sc (Sc–Se/Te–Sc 92 to 180°). That count leaves out Sb.", "The formation energy is relative to hcp Sc (ferromagnetic in r²SCAN, unlike the real metal; the moments lower that metal by about 40 meV per Sc atom), rhombohedral Sb, trigonal Te and trigonal Se.", "The ScSe in the mixture lies 33 meV per atom below a measured form, which is in space group Fm-3m (COD 1537916).", "No lower state came from starting with parallel or opposed spins."]}, "run_times": {"relaxation_and_ground_state": ["The learned potential PET-MAD, first guess at the structure, which DFT may not use (12 atoms): 13 s on 4 vCPUs (AMD EPYC).", "r²SCAN single point, 2 runs (12 atoms): 16 s (135 k-points, light settings) and 17 s (36 k-points, spin-polarised) on 4 vCPUs (AMD EPYC).", "r²SCAN single point, 10 runs (12 atoms): from 8 s (135 k-points, spin-polarised, light settings) to 18 s (405 k-points) on 16 vCPUs (AMD EPYC), summing to 2.1 min.", "r²SCAN relaxation (12 atoms, 160 k-points, 5 steps): 19 s on 16 vCPUs (AMD EPYC).", "r²SCAN single point with band energies (12 atoms, 200 k-points, bands at 239 k-points): 19 s on 16 vCPUs (AMD EPYC).", "r²SCAN single point with density of states (12 atoms, 80 k-points, 640-point k-mesh for the density of states): 19 s on 16 vCPUs (AMD EPYC).", "r²SCAN+SOC single point with density of states (12 atoms, 80 k-points, 640-point k-mesh for the density of states): 49 s on 16 vCPUs (AMD EPYC).", "Together these used 64 vCPU-minutes."]}}